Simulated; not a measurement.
{"formula": "YMo2Fe5Co5", "space_group": "P-1", "property": "band gap", "method": {"name": "HSE06, without phonons or spin–orbit coupling", "program": "dft", "known_error": "In our tests HSE06 closed several narrow gaps, of up to 0.3 eV, and an optical one of 0.75 eV. A zero can also be false where the real crystal has a lower symmetry."}, "notes": ["The remaining notes are on the crystal's structure and ground state.", "r²SCAN puts the magnetic metals Cr, Fe and Co too low in energy beside many of their compounds, so one that has been made can seem unstable, most of all where that element is among its competing phases.", "r²SCAN can give a metal moments that are too large, or that the real one lacks, and can choose the wrong order."], "structure": {"cell": {"a": 4.727, "b": 6.502, "c": 6.456, "alpha": 82.69, "beta": 68.58, "gamma": 69.07}, "sites": [["Y", "1a", 0, 0, 0], ["Mo", "2i", 0.3599, 0.6377, 0.6401], ["Fe", "1b", 0, 0, 0.5], ["Fe", "1e", 0.5, 0.5, 0], ["Fe", "1f", 0.5, 0, 0.5], ["Fe", "2i", 0.0038, 0.3585, 0.6438], ["Co", "1c", 0, 0.5, 0], ["Co", "2i", 0.2708, 0.2287, 0.2268], ["Co", "2i", 0.4981, 0.782, 0.218]], "relaxed_in": "r²SCAN", "starting_structure": "a calculated one from the Materials Project"}, "values": {"band_gap_eV": 0.0}, "ground_state": {"method": "r²SCAN", "program": "dft", "energy_above_hull_meV_per_atom": 181, "band_gap_eV": 0.0, "magnetic_order": "ferromagnetic"}, "notes_on_the_results": {"notes": ["Neither spin has a gap at the Fermi level in HSE06."]}, "run_times": {"this_property": ["HSE06 single point with band energies (13 atoms, 96 k-points, bands at 9 k-points, spin-polarised): 3.5 min on 16 vCPUs (AMD EPYC).", "HSE06 single point (13 atoms, 96 k-points, spin-polarised): 2.7 min on 16 vCPUs (AMD EPYC).", "Together these used 98 vCPU-minutes."]}}